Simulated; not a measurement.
{"formula": "NaNpSe2", "space_group": "R-3m", "property": "magnetic ground state among collinear orders", "method": {"name": "r²SCAN+rVV10", "program": "dft", "known_error": "On compounds of Ce, Yb and the actinides in our tests, it told rightly whether a magnet has a net moment or is an antiferromagnet in 29 of 41, and gave moments to 30 of 43 that have no magnetic order."}, "notes": ["The moments are spins alone, and a site's is that within a sphere whose radius is about 0.4 of its atom's shortest bond.", "The values with spin–orbit coupling rest on a further run, with no atom moved and the spins started along c. All the others leave it out. A small change in an actinide's spin doesn't show that the coupling matters little.", "A partly filled 5f shell has several states in r²SCAN, and a calculation can end in one that is up to 0.1 eV per atom above the lowest, with another gap and another ranking of the magnetic orders.", "The moments on neptunium are the spins alone, without the orbital moment, which opposes the spin and is usually as large or larger. The real moments on neptunium, and their order, may be quite different, or they may vanish.", "r²SCAN puts the filled 5f levels of neptunium too high and the empty ones too low, so the real gap may be much wider than r²SCAN's.", "The ground state's two gaps alone don't show whether spin–orbit coupling has inverted the bands.", "With spin–orbit coupling a gap in r²SCAN+rVV10 is usually too narrow, unless the bands are inverted, so it needn't be nearer the real one than the gap without."], "caution": "Some of these results are doubtful; see the notes after them.", "structure": {"cell": {"a": 4.235, "c": 20.599}, "sites": [["Na", "3a", 0, 0, 0], ["Np", "3b", 0, 0, 0.5], ["Se", "6c", 0, 0, 0.2464]], "relaxed_in": "r²SCAN+rVV10", "starting_structure": "a calculated one from the Alexandria database"}, "values": {"magnetic_order": "ferromagnetic", "kind_of_order_is_decided_in_this_method": false, "net_moment_μB_per_formula_unit": 4.0, "magnetisation_T": 0.44, "site_moments_μB": {"Np": 3.75, "Se": -0.04}, "with_spin_orbit": {"sizes_of_spin_moments_μB": {"Np": 3.61}, "net_spin_moment_μB_per_formula_unit": 3.88}, "without_it_on_the_same_k_points": {"sizes_of_spin_moments_μB": {"Np": 3.75}, "net_spin_moment_μB_per_formula_unit": 4.0}, "list_of_orders_from_another_structure_or_filling": [{"order": "parallel spins", "energy_meV_per_magnetic_atom": 0}, {"order": "spins opposed in none of the Np–Np pairs at 4.23 Å and all at 7.29 Å", "energy_meV_per_magnetic_atom": 0.2}, {"order": "spins opposed in 2/3 of the Np–Np pairs at 4.23 Å and 1/3 at 7.29 Å", "energy_meV_per_magnetic_atom": 11.9}, {"order": "spins opposed in 2/3 of the Np–Np pairs at 4.23 Å and 2/3 at 7.29 Å", "energy_meV_per_magnetic_atom": 12.2}]}, "ground_state": {"method": "r²SCAN+rVV10", "program": "dft", "energy_above_hull_meV_per_atom": 0}, "notes_on_the_results": {"notes": ["By their coarse meshes of k-points, the list's energies can be several meV off.", "The runs in the list of orders had another structure, spin state or filling of the orbitals than the ground state, so their energies don't measure the coupling of its spins.", "One compound that might be among its lowest competing phases, Np₂Se₃ (from the Materials Project, space group I-42d, with 40 atoms in its primitive cell), went uncalculated, so the energy above the hull may be too low.", "The magnetic order is undecided, since the lowest states are too close to rank with confidence. One of them has opposed spins and no net moment, and the values are for another.", "This is the lowest state found from 13 collinear starts. The list's distances and energies, per Np, are from rougher runs with fewer k-points, on one structure close to the final one. With the two compared states relaxed and with the full k-points, the best other state lies 0.3 meV per Np higher. In the rougher runs, an opposed order at +0.2 meV per Np has a gap in r²SCAN+rVV10 that is 0.23 eV wider than parallel spins'.", "Parallel spins gain 399 meV per Np on leaving the crystal's symmetry, under which the electrons share a degenerate level's orbitals equally. That comes from filling some of those orbitals rather than others, together with the distortion, and mostly from the filling if the atoms hardly move.", "Spin–orbit coupling, which the search of orders leaves out, splits an f shell's levels by itself, so the real crystal may gain nothing by distorting."]}}